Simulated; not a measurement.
{"formula": "Hf2Pt2CuZn", "space_group": "Ibam", "property": "plasma frequency and Fermi velocity", "method": {"name": "r²SCAN", "program": "The DFT code and BoltzTraP2 26.3.1", "known_error": "In our tests on 28 metals, its plasma frequencies missed the measured ones by 13% in the median and were mostly too high, most of all in the magnets Fe and FeSn, at 1.7 and 2.6 times the measured."}, "notes": ["BoltzTraP2 interpolated the bands from 484 irreducible k-points. The sums over the Fermi surface are at 300 K, without spin–orbit coupling. The plasma frequency is Drude's, unscreened. All electrons are taken to have one mean free path λ, which isn't calculated. Correlations that make electrons heavier are left out."], "values": {"plasma_frequency_eV": 3.45, "rms_fermi_velocity_1e5_m_per_s": 4.35, "resistivity_times_mean_free_path_1e-16_ohm_m2": 19.0, "lowest_plasma_frequency_eV": 3.22, "highest_plasma_frequency_eV": 3.65, "resistivity_times_mean_free_path_along_best_axis_1e-16_ohm_m2": 17.2, "resistivity_times_mean_free_path_along_worst_axis_1e-16_ohm_m2": 21.6}, "structure": {"cell": {"a": 5.404, "b": 14.193, "c": 5.302}, "sites": [["Hf", "8j", 0.2053, 0.1707, 0], ["Pt", "8j", 0.2126, 0.3624, 0], ["Cu", "4a", 0, 0, 0.25], ["Zn", "4b", 0.5, 0, 0.25]], "relaxed_in": "r²SCAN", "starting_structure": "a calculated one from the Alexandria database"}, "ground_state": {"method": "r²SCAN", "program": "dft", "energy_above_hull_meV_per_atom": 55, "magnetic_order": "none"}, "notes_on_the_results": {"notes": ["The plasma frequency is 3.65 eV along a, 3.47 along c and 3.22 along b, with a root mean square of 3.45. On their own k-mesh, these sums have 0.41 states per eV and atom at the Fermi level.", "The resistivity times λ is 17.2 × 10⁻¹⁶ Ω m² along a, 18.8 along c and 21.6 along b, with a harmonic mean of 19.0."]}, "run_times": {"this_property": ["r²SCAN single point with band energies, 5 runs (12 atoms, 240 k-points): from 8 s (bands at 77 k-points) to 50 s (bands at 320 k-points) on 16 vCPUs, summing to 2.3 min.", "BoltzTraP2, band interpolation and Boltzmann transport, 3 runs (12 atoms): from 3 s (6 bands, 484 irreducible k-points) to 5 s (6 bands, 192 irreducible k-points) on 4 vCPUs (AMD EPYC), summing to 12 s.", "Together these used 38 vCPU-minutes."]}}